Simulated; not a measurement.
{"formula": "La2SnSi2", "space_group": "Cmmm", "property": "Bader charges", "method": {"name": "r²SCAN, with Bader's analysis of the density", "program": "our DFT code", "known_error": "In our tests on over 100 crystals, our DFT code's and VASP's mean charges of an element differed by 0.01 e in the median, and by about 0.3 e at most, in perchlorates, where our DFT code's match a calculation with all the electrons."}, "notes": ["A Bader charge is not an oxidation state: in a salt it's usually smaller, and in an alloy it also counts how the atoms share the space.", "Our own script averages the atoms' charges, and gives any maximum of the density on a bond between two like atoms of a non-metal or metalloid to those atoms.", "Electrons between the atoms, as in an electride, count as an atom's unless the density has a maximum there.", "The values leave out spin–orbit coupling."], "caution": "The crystal's structure or ground state is in some doubt; see the notes after the results.", "values": {"mean_charges_e": {"La": 1.36, "Sn": -0.87, "Si": -0.92}, "mean_basin_volumes_Å3": {"La": 23.8, "Sn": 34.6, "Si": 22.7}}, "structure": {"cell": {"a": 3.927, "b": 14.586, "c": 4.453}, "sites": [["La", "4i", 0, 0.1313, 0], ["Sn", "2c", 0.5, 0, 0.5], ["Si", "4j", 0, 0.2962, 0.5]], "relaxed_in": "r²SCAN", "starting_structure": "a calculated one from the Alexandria database"}, "ground_state": {"method": "r²SCAN", "program": "our DFT code", "energy_above_hull_meV_per_atom": 8, "magnetic_order": "none"}, "notes_on_the_results": {"notes": ["The remaining notes are on the crystal's structure and ground state.", "Learned potentials relaxed some other structures of this formula and put them higher, and DFT didn't calculate them, so one may still be lower."]}, "run_times": {"this_property": ["Our DFT code, r²SCAN single point with Bader charges (5 atoms, 720 k-points): 26 s on 4 vCPUs (Intel Xeon)."]}}